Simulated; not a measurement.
{"formula": "MnSn2Se3", "space_group": "Pnma", "property": "orbital make-up of the electronic states", "method": {"name": "r²SCAN+rVV10, with Löwdin's projections of the states", "program": "our DFT code", "known_error": "In our tests on 61 crystals, our DFT code and VASP agreed within 0.05 eV on a centre and 1 point on a share nine times in ten, but another choice of orbitals often changes a share by 10 to 60% of itself, and typically moves a centre by 0.1 eV, or by 0.3 for an early metal's d and 0.7 for a metal's p."}, "notes": ["Our DFT code projects the states on free atoms' orbitals, made orthogonal by Löwdin's method, and our own script averages over energy, so counts and shares are approximate.", "A shell's centre is the mean energy of the middle 80% of its filled states, over all its element's atoms, and its marks are the means around their 10% and 90% points. Its count includes its share of the bonds, so a formally empty shell has one too.", "Energies are from the valence-band top, and states are counted down to −12 eV, or −17 for Sn 5s, Sn 5p and Se 4p. A shell may have gaps between its marks, so its centre is a mean and needn't be a level. Weight in a distant band can pull a mark far out, and the centre too.", "The shares of the highest filled and the lowest empty state are means over any states that are degenerate with them. Those within 0.3 eV can differ, since a flatter band nearby can outweigh that state.", "The rest of the states lies in shells that aren't named, such as most elements' outer s, or in no orbital, as between the atoms. Most metals' empty p shells aren't projected on, so their neighbours' counts and shares take in part of that weight.", "These states are calculated without spin–orbit coupling, which would split Se 4p and Sn 5p.", "The remaining notes are on the crystal's structure and ground state.", "Without a U, the gap in r²SCAN+rVV10 of a compound with moments on an open d shell can be several times too narrow.", "r²SCAN+rVV10 can choose the wrong magnetic order, or give one to a crystal that really has none."], "values": {"filled_shells": {"Mn 3d": {"electrons_per_atom": 5.3, "centre_eV": -3.28, "lower_mark_eV": -4.4, "upper_mark_eV": -1.4}, "Sn 5s": {"electrons_per_atom": 1.9, "centre_eV": -6.17, "lower_mark_eV": -8.9, "upper_mark_eV": -1.2}, "Sn 5p": {"electrons_per_atom": 1.7, "centre_eV": null, "lower_mark_eV": null, "upper_mark_eV": -1.5}, "Se 4p": {"electrons_per_atom": 4.7, "centre_eV": -3.2, "lower_mark_eV": -6.0, "upper_mark_eV": -1.2}}, "shares_within_0.3_eV_of_the_valence_band_top_percent": {"Se 4p": 55, "Sn 5s": 25, "Sn 5p": 11, "Mn 3d": 6, "the rest": 3}, "shares_within_0.3_eV_of_the_conduction_band_bottom_percent": {"Sn 5p": 66, "Se 4p": 9, "Mn 3d": 9, "Sn 5s": 1, "the rest": 15}, "shares_of_the_highest_filled_state_percent": {"Se 4p": 57, "Sn 5s": 28, "Sn 5p": 7, "Mn 3d": 5, "the rest": 2}, "shares_of_the_lowest_empty_state_percent": {"Sn 5p": 73, "Se 4p": 6, "Mn 3d": 3, "the rest": 18}}, "structure": {"cell": {"a": 8.817, "b": 4.155, "c": 17.6}, "sites": [["Mn", "4c", 0.1247, 0.25, 0.1307], ["Sn", "4c", 0.0688, 0.25, 0.7378], ["Sn", "4c", 0.1973, 0.25, 0.4584], ["Se", "4c", 0.0268, 0.25, 0.8952], ["Se", "4c", 0.1498, 0.25, 0.2735], ["Se", "4c", 0.3724, 0.25, 0.0614]], "relaxed_in": "r²SCAN+rVV10", "starting_structure": "a calculated one from the Alexandria database"}, "ground_state": {"method": "r²SCAN+rVV10", "program": "our DFT code", "energy_above_hull_meV_per_atom": 96, "magnetic_order": "antiferromagnetic"}, "notes_on_the_results": {"notes": ["Part of Sn 5p lies far down, among the s bands, which pull its lower mark down to −12.3 eV, and can pull its centre too, which comes out at −4.26 eV, so neither is given as a value."]}, "run_times": {"this_property": ["Our DFT code, r²SCAN+rVV10 single point with density of states (48 atoms, 48 k-points, 196-point k-mesh for the density of states, spin-polarised): 11 min on 16 vCPUs (Intel Xeon)."]}}